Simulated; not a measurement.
{"formula": "La2ZnPdO6", "space_group": "P2_1/c", "property": "point defect", "of": {"defect": "Pd vacancy"}, "method": {"name": "HSE06 supercell at one k-point, with the atoms held where r²SCAN left them after a search in PBEsol, and corrected for its size", "program": "VASP 6.6.1, with our DFT code for the band gap and the permittivities, and pydefect 0.10.1 for the correction"}, "notes": ["Charges from +2 to −4 were calculated, in a supercell of 80 atoms whose images lie 11.2 Å apart. There, at one mean-value k-point, away from Γ, VASP relaxed 48 defect structures with PBEsol, and then, with r²SCAN, the best at each charge that the defect held. A relaxation stops, often at its first step in the second functional, once it is predicted to gain under 4 meV more in the first or 8 meV in the second, and that gain is counted. One that runs out of steps may have up to 50 meV left. The size correction (after Kumagai and Oba) uses a static permittivity of 22 to 23 by axis.", "At a charge of −2 or above, the vacancy's holes can bond the anions around it in many ways. So further starting structures brought those anions together, or moved one towards the empty site. The most promising new structures, if any, were also relaxed in r²SCAN, and count where it finds them clearly lower. A still lower one isn't ruled out.", "Only the nearest neighbours are listed, so longer bonds may be left out.", "In such a compound of Pd, HSE06's gap may be too wide as well as too narrow, and the levels' depths err with it.", "The remaining notes are on the crystal's structure and ground state.", "The gap of an oxide of Zn, Cd, In or tetravalent Sn in r²SCAN is often half the real one."], "caution": "Some of these results are doubtful; see the notes after them.", "structure": {"cell": {"a": 5.583, "b": 5.652, "c": 9.673, "beta": 125.22}, "sites": [["La", "4e", 0.2594, 0.0451, 0.7496], ["Zn", "2a", 0, 0, 0], ["Pd", "2d", 0.5, 0, 0.5], ["O", "4e", 0.169, 0.0186, 0.253], ["O", "4e", 0.2573, 0.7064, 0.0448], ["O", "4e", 0.3409, 0.213, 0.0456]], "relaxed_in": "r²SCAN", "starting_structure": "a calculated one from the Alexandria database"}, "values": {"host_band_gap_eV": 2.94, "stable_charges": null, "transition_levels": [{"charges": "+2/0", "above_valence_band_eV": null, "below_conduction_band_eV": null}, {"charges": "0/-4", "above_valence_band_eV": null, "below_conduction_band_eV": null}]}, "ground_state": {"method": "r²SCAN", "program": "our DFT code", "energy_above_hull_meV_per_atom": 0, "magnetic_order": "none"}, "notes_on_the_results": {"notes": ["VASP then ran HSE06 on five of the defect's structures and on the perfect cell, with the atoms held. Those are the states that were stable in r²SCAN or might become so, and the hybrid hasn't tested any other charge. The valence-band top is the perfect cell's highest level, moved by r²SCAN's step from its k-point to the true top, and the gap of 2.9 eV is HSE06's by our DFT code.", "As the Fermi level rises through the gap, the defect's charge seems to go from +2 to 0, then −4. (+2/0) isn't settled: at a charge of +1, its electron might trap itself in so polar a crystal, and no distortion that would trap it was calculated. Whatever that state's energy, the charges +2 and 0 cross 0.99 eV above the valence-band top and 1.95 eV below the conduction-band bottom. The charge of 0 may not be stable at all, since the state at a charge of +1 may lie lower. (0/−4) isn't settled: at a charge of −1, its hole might trap itself in so polar a crystal, and no distortion that would trap it was calculated. The charge of 0 may not be stable at all, since the state at a charge of −1 may lie lower.", "Counting from the valence-band top, the study from r²SCAN's energies, in the same gap, has (+2/0) unsettled at 0.96 eV; (0/−4) unsettled at 1.41 eV.", "At a charge of −4, its 6 nearest O (at first 2.01 Å away) move about 0.15 Å outwards. At a charge of 0, one O atom nearby moves 1.5 Å, and then has 2 O at 1.47 Å. At a charge of +2, one O atom nearby moves 1.4 Å, and then has 2 O at 1.47 Å, while one other O atom moves 1.0 Å, and 5 atoms have between them formed 3 O–O bonds of 1.47 to 1.49 Å.", "At a charge of 0, HSE06 leaves a force of 0.9 eV/Å, net of any in the perfect cell, on an atom, so that state might gain up to some tenths of an eV by relaxing.", "These further numbers aren't settled. By HSE06's own states, at +2, 0, −2, −3 and −4, (0/−4) lies 1.41 eV above the valence-band top."], "on_the_method": {"known_error": "This sort of defect wasn't checked systematically, but donors' levels deeper than 0.1 eV were 0.3 eV from measured ones on average, and anion vacancies' 0.5 eV."}}, "run_times": {"this_property": ["Our DFT code, r²SCAN single point (20 atoms, 36 k-points): 16 s on 4 vCPUs (Intel Xeon).", "Our DFT code, HSE06 single point (20 atoms, 32 k-points): 1.9 min on 16 vCPUs (Intel Xeon).", "Our DFT code, r²SCAN single point with band energies (20 atoms, 72 k-points, bands at 4 k-points): 24 s on 4 vCPUs (Intel Xeon).", "Our DFT code, r²SCAN DFPT Γ-point phonons, permittivity and Born charges with their ground state (20 atoms, 75 k-points, further k-points of its own for the field's response): 82 s on 16 vCPUs (Intel Xeon).", "pydefect, finite-size charge corrections, 50 runs: 2 to 5 s each on 4 vCPUs, summing to 2.1 min.", "Its runs, timed or not, include those on the perfect crystal, and the semilocal search for the defect's structures."]}}